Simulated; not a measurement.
{"formula": "Ca2Mn2Ni15", "space_group": "R-3m", "property": "Bader charges", "method": {"name": "r²SCAN, with Bader's analysis of the density", "program": "our DFT code", "known_error": "In our tests on over 100 crystals, our DFT code's and VASP's mean charges of an element differed by 0.01 e in the median, and by about 0.3 e at most, in perchlorates, where our DFT code's match a calculation with all the electrons."}, "notes": ["Sites are numbered by element in the order of the structure's list, and are given only where an element's atoms differ by 0.05 e or more.", "A Bader charge is not an oxidation state: in a salt it's usually smaller, and in an alloy it also counts how the atoms share the space.", "Our own script averages the atoms' charges, and gives any maximum of the density on a bond between two like atoms of a non-metal or metalloid to those atoms.", "Electrons between the atoms, as in an electride, count as an atom's unless the density has a maximum there.", "The remaining notes are on the crystal's structure and ground state.", "r²SCAN can give a metal moments that are too large, or that the real one lacks, and can choose the wrong order."], "values": {"mean_charges_e": {"Ca": 1.36, "Mn": 0.65, "Ni": -0.27}, "charges_of_unlike_sites_e": {"Ni1": -0.31, "Ni2": -0.21, "Ni3": -0.3}, "mean_basin_volumes_Å3": {"Ca": 12.2, "Mn": 11.2, "Ni": 12.9}}, "structure": {"cell": {"a": 8.308, "c": 12.095}, "sites": [["Ca", "6c", 0, 0, 0.3494], ["Mn", "6c", 0, 0, 0.1044], ["Ni", "9d", 0.5, 0, 0.5], ["Ni", "18f", 0.2921, 0, 0], ["Ni", "18h", 0.1651, 0.8349, 0.1787]], "relaxed_in": "r²SCAN", "starting_structure": "a calculated one from the Alexandria database"}, "ground_state": {"method": "r²SCAN", "program": "our DFT code", "energy_above_hull_meV_per_atom": 34, "magnetic_order": "ferromagnetic"}, "run_times": {"this_property": ["Our DFT code, r²SCAN single point with Bader charges (19 atoms, 400 k-points, spin-polarised): 98 s on 16 vCPUs (Intel Xeon)."]}}